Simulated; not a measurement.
{"formula": "MgNb4O10", "space_group": "P1", "property": "Pockels effect", "method": {"name": "r²SCAN perturbation theory for χ⁽²⁾, the Raman tensors, the Born charges and the vibrations at Γ, in a clamped cell at 0 K and at low optical frequency", "program": "The DFT code, with our own scripts for combining those by Veithen, Gonze and Ghosez's formula", "known_error": "The error of these figures isn't known, since our tests against measurement counted no such run."}, "caution": "Some of these results are doubtful; see the notes after them.", "values": {"largest_r_pm_per_V": null, "largest_n3r_pm_per_V": null, "largest_n3r_over_the_permittivity_along_the_field_pm_per_V": null}, "structure": {"cell": {"a": 5.039, "b": 5.611, "c": 6.912, "alpha": 76.69, "beta": 69.39, "gamma": 89.98}, "sites": [["Mg", "1a", 0, 0, 0], ["Nb", "1a", 0.1622, 0.4451, 0.622], ["Nb", "1a", 0.3569, 0.8457, 0.2815], ["Nb", "1a", 0.6344, 0.9206, 0.6842], ["Nb", "1a", 0.8945, 0.3805, 0.2152], ["O", "1a", 0.0092, 0.7988, 0.5482], ["O", "1a", 0.1009, 0.6856, 0.152], ["O", "1a", 0.1836, 0.1492, 0.1722], ["O", "1a", 0.3173, 0.1258, 0.7225], ["O", "1a", 0.4191, 0.6434, 0.7139], ["O", "1a", 0.5061, 0.4953, 0.3418], ["O", "1a", 0.6364, 0.0183, 0.3372], ["O", "1a", 0.6566, 0.893, 0.9549], ["O", "1a", 0.8968, 0.2857, 0.5336], ["O", "1a", 0.8963, 0.3755, 0.9439]], "relaxed_in": "r²SCAN", "starting_structure": "a calculated one from the Materials Project"}, "ground_state": {"method": "r²SCAN", "program": "dft", "energy_above_hull_meV_per_atom": 73, "magnetic_order": "none"}, "notes_on_the_results": {"notes": ["This run failed a check, so its figures are only in these notes, as calculated, and aren't given as values. In r²SCAN the least direct gap is only 0.61 eV, under our limit of 0.7 eV, below which a response of third order depends strongly on the gap, and may not be converged.", "The electrons' response keeps r²SCAN's own gap, which is about 0.6 eV on its k-mesh, though a mesh can miss the band edges. The cell is clamped, as above its acoustic resonances, so the part that a piezoelectric strain adds is left out.", "r in pm/V, with its electrons' and its ions' parts in brackets, and x along a, y along b and z normal to both: r₃₂ = −10.3 (−2.84, −7.44), r₃₃ = +7.21 (+9.96, −2.75), r₁₁ = −6.89 (−4.81, −2.08), r₁₂ = −5.40 (−0.45, −4.96), r₆₁ = −4.26 (−1.55, −2.71), r₂₂ = −2.52 (+2.05, −4.57), and the other independent entries are smaller.", "The largest coefficient for any polarisation of the light and direction of the field is 12.6 pm/V, for light polarised at θ = 3° from z and φ = −64° from x, and a field at θ = 54° from z and φ = −87° from x. The clamped permittivity along that field is 27.4.", "Of that coefficient, taken as positive, the electrons give +8.29 pm/V and the ions +4.30. The ions' largest part comes from the vibration at 153 cm⁻¹ (+3.03 pm/V, with its kinetic energy 75% on Nb and 22% on O).", "The electrons' refractive index n at low frequency is 2.510 for light polarised at θ = 86° from z and φ = 36° from x; 2.889 at θ = 34° from z and φ = 132° from x; 3.338 at θ = 57° from z and φ = −57° from x (x lies along a, and z is normal to a and b). A field E changes the refractive index n by −n³rE/2.", "The product n³r reaches 374 pm/V, for light polarised at θ = 23° from z and φ = −56° from x, and a field at θ = 52° from z and φ = −78° from x. There n is 3.172 and r is 11.7 pm/V, of which the electrons give +8.35 pm/V and the ions +3.37. The ions' largest part comes from the vibration at 153 cm⁻¹ (+3.28 pm/V, with its kinetic energy 75% on Nb and 22% on O).", "The ratio of n³r to the clamped permittivity along the field reaches 15.3 pm/V, for light polarised at θ = 19° from z and φ = −63° from x, and a field at θ = 34° from z and φ = −106° from x. There n is 3.142, the clamped permittivity is 22.0, and r is 10.9 pm/V, of which the electrons give +9.67 pm/V and the ions +1.21. The ions' largest part comes from the vibration at 153 cm⁻¹ (+2.48 pm/V, with its kinetic energy 75% on Nb and 22% on O).", "The remaining notes are on the crystal's structure and ground state.", "Learned potentials relaxed some other structures of this formula and put them higher, and DFT didn't calculate them, so one may still be lower.", "At its size, the gap in r²SCAN is typically 20 to 40% too narrow, by our tests, and can be under half the real one."]}, "run_times": {"this_property": ["r²SCAN DFPT Raman tensors and χ⁽²⁾ with their ground state (15 atoms, 80 k-points, 384-point k-mesh for the density and further k-points of its own for the field's response): 13 min on 16 vCPUs (AMD EPYC).", "r²SCAN DFPT Γ-point phonons, permittivity and Born charges with their ground state (15 atoms, 240 k-points, further k-points of its own for the field's response): 3.5 min on 16 vCPUs (AMD EPYC).", "Together these used 4.5 vCPU-hours."]}}